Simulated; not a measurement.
{"formula": "CaGd2S2F4", "space_group": "I4/mmm", "property": "refractive index and optical absorption", "method": {"name": "r²SCAN by independent particles, moved to HSE06's gap, without excitons, local fields, phonons or spin–orbit coupling", "program": "dft", "known_error": "We have no test on magnets, and in our tests on 54 other crystals with direct gaps over 1.2 eV, it missed the refractive index measured below the gap by 3% on average."}, "notes": ["In a magnet one shift for all transitions is crude, and those within an ion's own shell, which colour many such crystals, are missing. r²SCAN misplaces the f levels of Gd, so the transitions from or to them are unreliable.", "The onsets share the error of HSE06's gap. In our tests on 150 semiconductors to which it gave 1 to 4 eV, HSE06 missed the measured gap by 0.3 eV on average, and was up to about 1 eV too narrow in ionic ones.", "The remaining notes are on the crystal's structure and ground state.", "The gap in r²SCAN is typically 20 to 30% too narrow, by our tests.", "r²SCAN can choose the wrong magnetic order, or give one to a crystal that really has none."], "values": {"refractive_index_at_long_wavelengths": 2.13, "electronic_permittivity": 4.52, "refractive_index_at_589_nm": 2.21, "refractive_index_at_589_nm_by_polarisation": {"across c": 2.27, "along c": 2.09}, "birefringence_at_long_wavelengths": 0.144, "birefringence_at_589_nm": 0.184, "abbe_number": null, "onset_of_direct_absorption_at_1_per_μm_eV": 3.19, "onset_above_band_gap_eV": 0.55, "onset_of_direct_absorption_at_10_per_μm_eV": 3.68, "direct_absorption_at_589_nm_per_μm": 0, "efficiency_of_an_ideal_solar_cell_0.5_μm_thick_by_direct_absorption_percent": 2.5}, "structure": {"cell": {"a": 3.839, "c": 19.141}, "sites": [["Ca", "2a", 0, 0, 0], ["Gd", "4e", 0, 0, 0.3471], ["S", "4e", 0, 0, 0.1975], ["F", "8g", 0, 0.5, 0.0703]], "relaxed_in": "r²SCAN", "starting_structure": "a calculated one, made by putting other elements into a structure from the Materials Project or the Crystallography Open Database and relaxing it with the learned potential PET-OMat"}, "ground_state": {"method": "r²SCAN", "program": "dft", "energy_above_hull_meV_per_atom": 0, "magnetic_order": "antiferromagnetic"}, "notes_on_the_results": {"notes": ["Every transition is moved up by 0.57 eV, which makes the least direct gap 2.63 eV, as in HSE06. That is also its band gap.", "The transition across r²SCAN's least direct gap is forbidden or nearly so: its Kane energy 2|p|²/m is under 0.01 eV. The first transition at that point whose mean Kane energy is 1 eV or more lies 0.62 eV higher.", "Direct absorption that is under 1 per μm, but can still matter in a thick piece, begins at the least direct gap of 2.63 eV.", "Some polarisation reaches 1 per μm at 3.18 eV, and at 3.45 eV all of them do, a spread of 0.27 eV. By axis, it is first reached at 3.18 eV across c and 3.45 eV along c.", "Up to 10 eV, the mean ε₂, smoothed by 0.1 eV, has peaks of 1.9 at 4.4 eV and 8.0 at 6.9 eV.", "The mean index rises by 0.0747 from 656 to 486 nm, for an Abbe number of 16.2, which doesn't count, since the crystal absorbs at or near those wavelengths.", "Sunlight (AM1.5G) offers 4.7 mA/cm² above the band gap of 2.63 eV, of which a film 500 nm thick on a mirror, with no reflection at its front, absorbs 1.2. With only the radiative loss of a perfect absorber with that gap, a film's efficiency would be 2.5%."]}, "run_times": {"this_property": ["HSE06 single point with band energies (18 atoms, 36 k-points, bands at 3 k-points, spin-polarised): 53 s on 16 vCPUs (AMD EPYC).", "r²SCAN single point with independent-particle optics (18 atoms, 196 k-points, 203 bands, k·p interpolation between the k-points, spin-polarised): 1.7 min on 16 vCPUs (AMD EPYC).", "r²SCAN single point with independent-particle optics (18 atoms, 196 k-points, 1 k-point for the optics, 85 empty bands, spin-polarised): 73 s on 16 vCPUs (Intel Xeon).", "Together these used 60 vCPU-minutes."]}}